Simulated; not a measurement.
{"title": "A matched pair for the selective deposition of Ru: Ru(tmm)(CO)₃, with aniline as the inhibitor, on Ru(0001) and on hydroxylated cristobalite", "precursor": "Ru(tmm)(CO)₃ [tricarbonyl(trimethylenemethane)ruthenium]", "inhibitor": "aniline", "co-reactant": "H₂ [hydrogen]", "series": ["Selective deposition: Ru(tmm)(CO)₃ [tricarbonyl(trimethylenemethane)ruthenium], after aniline, on two surfaces. The first is bare Ru(0001), and the second is each member in turn"], "method": "Plane-wave PAW DFT, on periodic slabs. Learned potentials quenched any glass and proposed the poses and paths, and r²SCAN+rVV10 refined the lowest, so it gives the structures, bond lengths and charges. The other functionals' energies are single points on those structures, with hybrids only where the slab has a gap. A lower pose or path may exist, and only a few sorts of first reaction were searched. On a layer those were up to three sorts at what is left of the surface, and one attack on the inhibitor.", "known_errors": "Such calculations failed our test of whether they predict a measured selectivity. A kinetic rule, which we fixed beforehand, turned their energies into a call of growth on one surface, on the other, or with no selectivity. It was right for 22 of 50 published cases (44%), where always saying “no selectivity” is right for 25. Of the 25 selective cases it got 6 and had 3 backwards, and it called 9 of the other 25 selective. Where all the functionals agreed it was right for 19 of 38. On 24 further cases it got 11, as does that same guess. This tests the slabs, the energies and that rule together, and says nothing of any one energy's accuracy. The simpler comparisons of rates that are given here weren't tested themselves, and neither they nor the methods' agreement should be read as a forecast of whether or where a film grows. Each surface is one small, ideal patch, which is taken to stay as it is. A rate is that of the most reactive site that was found, however scarce, so a face with few such sites can seem as reactive as one with many. Steps, grain boundaries, dirt, later reactions, the precursor's decomposition in the gas and the growth of nuclei are left out, so a ratio of first steps' rates isn't a film's selectivity. This method's transition states missed our check against measurements: r²SCAN+rVV10 put 18 of 19, mostly of small molecules on silicon and metals, lower against the gas than experiments do, and was off by 0.38 eV on average (76% of their mean size, or 3.7 decades in a rate at 250 °C), and rev-vdW-DF2 by 0.30 eV (59%). A second check judged r²SCAN+rVV10's mean errors by pass marks that we fixed beforehand. Its measurements are mostly of small molecules, and its desorptions mostly of weakly bound ones, near 200 K. The 55 free-energy barriers to desorption from metals were 22% off, mostly too high, which passes, but is no better than guessing one value for all (rev-vdW-DF2 was 30% off, mostly too low, and misses). Without Au and Ag r²SCAN+rVV10's error is 32%, which would miss. The 31 on bare oxides and graphite were 18% off, which passes (rev-vdW-DF2 was 29% off, and misses). The 20 prefactors of desorption were 1.5 decades off, mostly too high, which only just passes, but is no better than guessing one value for all. The 16 free-energy barriers to a first reaction on metals were 26% off, mostly too low, which misses (rev-vdW-DF2 was 26% off, mostly too low, and misses). The 14 free-energy barriers to a layer's decomposition on metals were 51% off, mostly too high, which misses, and is no better than guessing one value for all (rev-vdW-DF2 was 50% off, and misses). The worst was four times too high, in a perfect layer that left its fragments no free site, and 3 more layers gave no value. The 10 chances that a precursor reacts at a collision were 4.2 decades off, too high in 8, which misses, and is no better than guessing one value for all (rev-vdW-DF2 was 4.0 decades off, too high in 8, and misses). About half of those references are our estimates from the dose that saturates a face, whereas the calculation is for its best site. The 12 chances that H₂ or CH₄ reacts at a collision with a metal were 1.6 decades off, too high in 12, which passes (rev-vdW-DF2 was 1.0 decades off, too high in 10, and passes). The 43 full layers' densities were 27% off, which misses. On metals the outcome was right for 42 of 43 molecules that react on heating, and 18 of 27 that leave whole, which misses. Another 5 of its slowest cases hadn't ended. No rate was checked for a precursor of Mo, Ru or Hf, on a native oxide, or for any precursor on a layer.", "definitions": "Energies are electronic ones, in eV, with no zero-point term. A binding energy, a top and a reaction energy count from the surface and the molecule apart, and are negative where they lie lower. A reaction's top is its highest saddle, or what stands in for one, and its products may lie higher still. Its barrier is that top above the whole molecule's bound state, as it's given. No barrier was searched between that state and the gas or a path's start, so the desorption barrier is taken as the binding's size. A reaction's values are those of the site where its path was followed, and its product may lie lower at another. A table of the fastest reaction's rates takes each method's own fastest at each temperature. But on a layer each reaction's way in from the gas was followed too, and gives the top where it's the harder step. A layer's loss counts from the intact layer, with any co-reactant apart. It's that of one of the better-held molecules, so a weaker one may go sooner, and the last ones later. A method that has no value for it is given r²SCAN+rVV10's in the fates. Those and the uptakes are a freshly dosed layer's, before any co-reactant. A star marks what is bound to the surface, and ·H a molecule or ligand that has taken up a hydrogen.", "rates": {"about": "Rates are by transition-state theory, from each named method's energies on r²SCAN+rVV10's structures, with a value for each temperature. The spread is the range of the methods' logarithms. rev-vdW-DF2 and optB88-vdW are close kin, so their agreement shows little. Gases are ideal, with their translation, rigid rotation, symmetry number and spin. Calculated vibrations are r²SCAN+rVV10's harmonic ones, of the whole molecule and of the surface's light atoms that it engages. A small imaginary one counts as real, and any under 50 cm⁻¹ is raised to that. Estimated vibrations come from a rule of ours, which turns a gas's rigid motions into soft vibrations and is fitted to calculated ones, so their prefactors are only typical ones. On 919 calculated states, most of them outside that fit, it misses the free energy's thermal part by 12% on average (about 13-fold in a rate at 280 °C), and by far more with bulky ligands, so it's shifted to match a like calculated state where there is one. For a bulky precursor that is bonded or reacting on an insulator's layer, that shift instead comes from fits of ours to how tightly its structure is held, made on about 4,000 calculated states. With each face left out in turn, they miss those states' thermal part by 5% on average (about threefold in a rate at 250 °C). They're less sure in the most crowded states, and at a top that is no saddle. On a conductor's layer the same fits are used, and are less sure, since they were made on insulators. They're corrected there by half of their mean miss on the clean face, for that precursor or else for others. Every site is taken to cover 0.2 nm², to match the calculated one, to ignore its neighbours and to trap each molecule that strikes it while it's empty. Desorption follows from that by detailed balance. “At once” marks a constant over kT/h, about 10¹³ s⁻¹, where this theory fails and no spread is given. A reaction's rate is how fast an unreacted site is converted for good, if that were its only reaction. A product can fall back until its by-product leaves, or until a further step uses it up, which is assumed to take a second. Only the time that a site spends unreacted is counted, so a rate can exceed that step's. A layer's group that leaves as a molecule counts as lost only once it's in the gas. An H atom that splits off an arriving molecule on a metal is assumed not to return. The rate includes the wait for a molecule, so it can't exceed the collisions, and methods that all reach that limit may still differ on the barrier. Tunnelling, other conformers and a weakly bound molecule's free gliding are left out, so the spread isn't the whole error. These are single steps on an ideal face, and not rates of growth.", "celsius": [150, 250, 350], "pressures_Pa": {"precursor": 10, "inhibitor": 100, "co-reactant": 100}}, "surfaces": {"Ru(0001)": {"is": "bare Ru(0001)", "work_function_eV": {"r²SCAN+rVV10": 5.15}}, "hydroxylated cristobalite": {"is": "α-cristobalite SiO₂(101) with 4.9 single silanols per nm²", "slab's_band_edges_from_the_vacuum_eV": {"r²SCAN+rVV10": {"highest_filled": -8.31, "lowest_empty": -1.59}, "HSE06-D3(BJ)": {"highest_filled": -9.17, "lowest_empty": -1.4}}}}, "precursor_on_the_clean_surfaces": {"Ru(0001)": {"cell": "1.01 nm², 64 atoms before the gas, 3×3 k-points and 540 eV", "doubts": ["Some of these results are doubtful; see the notes after them."], "whole_molecule": {"held_by": "10 bonds between its C and the face's Ru, 3 bonds between its Ru and the face's Ru and 1 bond between its O and the face's Ru", "shortest_distances_Å": {"its C to the face's Ru": 2.0, "its Ru to the face's Ru": 2.66, "its O to the face's Ru": 2.19}, "its_most_stretched_bond": "Ru–C, by 61%", "bader_charge_of_the_bound_molecule_e": -1.39, "binding_energy_eV": {"r²SCAN+rVV10": -4.17, "rev-vdW-DF2": -3.54, "optB88-vdW": -3.2, "spread": "0.97 eV (23%)"}, "vibrations": "calculated", "desorption": {"log10_prefactor_per_second_at_250_C": 18.9, "log10_rate_constant_per_second": {"r²SCAN+rVV10": [-32.3, -22.5, -15.8], "rev-vdW-DF2": [-24.7, -16.3, -10.7], "optB88-vdW": [-20.7, -13.1, -8.0], "spread": [11.6, 9.4, 7.8]}}}, "fastest_reaction_by_r²SCAN+rVV10_at_250_C": {"equation": "Ru(tmm)(CO)₃ → C₇H₅O₃Ru* + H*, by C–H scission", "doubts": ["Its top is the highest structure on the lowest way through all that DFT's search calculated, and may be no true saddle.", "Some of these results are doubtful; see the notes after them."], "sort": "scission of one of its C–H bonds", "lengths_at_its_top_Å": {"C–H, parting": 1.57}, "bader_charge_of_the_gas's_atoms_at_its_end_e": -1.74, "barrier_eV": {"r²SCAN+rVV10": 0.26, "rev-vdW-DF2": 0.26, "optB88-vdW": 0.31, "spread": "0.05 eV (19%)"}, "top_eV": {"r²SCAN+rVV10": -3.91, "rev-vdW-DF2": -3.27, "optB88-vdW": -2.89, "spread": "1.02 eV (26%)"}, "reaction_energy_eV": {"r²SCAN+rVV10": -4.55, "rev-vdW-DF2": -3.88, "optB88-vdW": -3.49, "spread": "1.06 eV (23%)"}, "vibrations": "calculated", "log10_prefactor_per_second_at_250_C": 13.1, "notes_on_the_results": {"doubts": ["An approximate top stands in for its transition state, so its rate is rough."]}}, "log10_rate_of_the_fastest_reaction_per_site_per_second": {"r²SCAN+rVV10": [4.2, 4.2, 4.1], "rev-vdW-DF2": [4.2, 4.2, 4.1], "optB88-vdW": [4.2, 4.2, 4.1], "spread": [0.0, 0.0, 0.0]}, "other_reactions": [{"equation": "Ru(tmm)(CO)₃ → Ru(tmm)(CO)₂* + CO*", "doubts": ["Some of these results are doubtful; see the notes after them."], "r²SCAN+rVV10": {"top_eV": -3.94, "reaction_energy_eV": -4.26}, "notes_on_the_results": {"doubts": ["At 250 °C its product mostly falls back.", "Its top has no imaginary vibration among the atoms that were moved, so it's very flat, or needs more of the face to move.", "Its reaction energy is that of a lower form of the product, to which no way was calculated."]}}], "notes_on_the_results": {"doubts": ["The bound molecule has a bond far longer than in the gas (Ru–C, by 61%), so it's only loosely called whole. Its binding, and the barriers that count from it, are those of a molecule that has already opened or partly come apart."]}}, "hydroxylated cristobalite": {"cell": "1.63 nm², 112 atoms before the gas, 1×1 k-points and 540 eV", "whole_molecule": {"held_by": "1 hydrogen bond between its O and the face's H", "shortest_distances_Å": {"its O to the face's H": 2.05}, "bader_charge_of_the_bound_molecule_e": 0.04, "binding_energy_eV": {"r²SCAN+rVV10": -0.59, "rev-vdW-DF2": -0.5, "optB88-vdW": -0.7, "HSE06-D3(BJ)": -0.66, "ωB97M-V": -0.59, "spread": "0.20 eV (34%)"}, "vibrations": "calculated", "desorption": {"log10_prefactor_per_second_at_250_C": 16.7, "log10_rate_constant_per_second": {"r²SCAN+rVV10": [11.0, 12.1, 12.8], "rev-vdW-DF2": [12.1, 13.0, "at once"], "optB88-vdW": [9.7, 11.0, 11.9], "HSE06-D3(BJ)": [10.3, 11.5, 12.3], "ωB97M-V": [11.0, 12.1, 12.8], "spread": [2.4, 2.0, null]}}}, "fastest_reaction_by_r²SCAN+rVV10_at_250_C": {"equation": "O–H* + Ru(tmm)(CO)₃ → O–Ru(CO)₃(tmm·H)*", "doubts": ["Some of these results are doubtful; see the notes after them."], "sort": "addition of the face's O–H to its tmm ligand and its Ru", "lengths_at_its_top_Å": {"O–H, parting": 0.99, "H–C, forming": 1.86, "Ru–O, forming": 2.68}, "bader_charge_of_the_gas's_atoms_at_its_end_e": 0.7, "barrier_eV": {"r²SCAN+rVV10": 1.1, "rev-vdW-DF2": 1.1, "optB88-vdW": 1.07, "HSE06-D3(BJ)": 1.22, "ωB97M-V": 1.33, "spread": "0.26 eV (24%)"}, "top_eV": {"r²SCAN+rVV10": 0.51, "rev-vdW-DF2": 0.6, "optB88-vdW": 0.36, "HSE06-D3(BJ)": 0.57, "ωB97M-V": 0.74, "spread": "0.38 eV (75%)"}, "reaction_energy_eV": {"r²SCAN+rVV10": -0.98, "rev-vdW-DF2": -0.81, "optB88-vdW": -1.1, "HSE06-D3(BJ)": -0.94, "ωB97M-V": -1.04, "spread": "0.29 eV (30%)"}, "vibrations": "calculated", "log10_prefactor_per_second_at_250_C": 11.6, "notes_on_the_results": {"doubts": ["Its saddle is very loose, or another motion's.", "Its reaction energy is that of a lower form of the product, to which no way was calculated."]}}, "log10_rate_of_the_fastest_reaction_per_site_per_second": {"r²SCAN+rVV10": [-7.6, -6.5, -6.9], "rev-vdW-DF2": [-8.8, -7.6, -8.3], "optB88-vdW": [-5.9, -5.1, -5.9], "HSE06-D3(BJ)": [-8.3, -7.0, -7.3], "ωB97M-V": [-10.4, -8.6, -7.5], "spread": [4.5, 3.5, 2.4]}, "other_reactions": [{"equation": "Ru(tmm)(CO)₃ → Ru(tmm)(CO)₂* + CO", "r²SCAN+rVV10": {"top_eV": 1.11, "reaction_energy_with_the_by_product_in_the_gas_eV": 0.94}, "notes_on_the_results": {"doubts": ["A path with a saddle 0.43 eV lower was passed over, for its poorer product or its other stages."]}}]}}, "inhibitor_on_the_clean_surfaces": {"Ru(0001)": {"cell": "1.01 nm², 64 atoms before the gas, 3×3 k-points and 510 eV", "whole_molecule": {"held_by": "3 bonds between its C and the face's Ru and 1 bond between its N and the face's Ru", "shortest_distances_Å": {"its C to the face's Ru": 2.15, "its N to the face's Ru": 2.21}, "its_most_stretched_bond": "C–C, by 4%", "bader_charge_of_the_bound_molecule_e": -0.29, "binding_energy_eV": {"r²SCAN+rVV10": -3.48, "rev-vdW-DF2": -3.03, "optB88-vdW": -2.75, "spread": "0.73 eV (21%)"}, "vibrations": "calculated", "desorption": {"log10_prefactor_per_second_at_250_C": 19.0, "log10_rate_constant_per_second": {"r²SCAN+rVV10": [-22.2, -14.3, -8.9], "rev-vdW-DF2": [-16.8, -10.0, -5.3], "optB88-vdW": [-13.5, -7.2, -3.0], "spread": [8.7, 7.1, 5.9]}}}, "fastest_reaction_by_r²SCAN+rVV10_at_250_C": {"equation": "aniline → NHPh* + H*, by N–H scission", "doubts": ["Some of these results are doubtful; see the notes after them."], "sort": "scission of its N–H bond", "lengths_at_its_top_Å": {"N–H, parting": 1.45}, "bader_charge_of_the_gas's_atoms_at_its_end_e": -1.01, "barrier_eV": {"r²SCAN+rVV10": 0.95, "rev-vdW-DF2": 0.91, "optB88-vdW": 0.94, "spread": "0.04 eV (4%)"}, "top_eV": {"r²SCAN+rVV10": -2.53, "rev-vdW-DF2": -2.12, "optB88-vdW": -1.8, "spread": "0.73 eV (29%)"}, "reaction_energy_eV": {"r²SCAN+rVV10": -3.47, "rev-vdW-DF2": -3.03, "optB88-vdW": -2.73, "spread": "0.74 eV (21%)"}, "vibrations": "calculated and estimated", "log10_prefactor_per_second_at_250_C": 13.3, "notes_on_the_results": {"doubts": ["By r²SCAN+rVV10 at 250 °C its H could return within a second, so its rate holds only if that H is carried off.", "Its reaction energy is that of a lower form of the product, to which no way was calculated."]}}, "log10_rate_of_the_fastest_reaction_per_site_per_second": {"r²SCAN+rVV10": [4.1, 5.3, 5.3], "rev-vdW-DF2": [4.6, 5.3, 5.3], "optB88-vdW": [4.2, 5.3, 5.3], "spread": [0.5, 0.0, 0.0]}, "other_reactions": [{"equation": "aniline → C₆H₆N* + H*, by C–H scission", "r²SCAN+rVV10": {"top_eV": -2.55, "reaction_energy_eV": -3.14}}]}, "hydroxylated cristobalite": {"cell": "1.63 nm², 112 atoms before the gas, 1×1 k-points and 540 eV", "whole_molecule": {"held_by": "1 hydrogen bond between its N and the face's H and 1 hydrogen bond between its H and the face's O", "shortest_distances_Å": {"its N to the face's H": 1.89, "its H to the face's O": 2.09}, "bader_charge_of_the_bound_molecule_e": 0.07, "binding_energy_eV": {"r²SCAN+rVV10": -0.85, "rev-vdW-DF2": -0.77, "optB88-vdW": -0.93, "HSE06-D3(BJ)": -0.91, "ωB97M-V": -0.86, "spread": "0.16 eV (19%)"}, "vibrations": "calculated", "desorption": {"log10_prefactor_per_second_at_250_C": 17.4, "log10_rate_constant_per_second": {"r²SCAN+rVV10": [8.6, 10.3, 11.4], "rev-vdW-DF2": [9.5, 11.0, 12.0], "optB88-vdW": [7.6, 9.5, 10.7], "HSE06-D3(BJ)": [7.8, 9.7, 10.9], "ωB97M-V": [8.5, 10.2, 11.4], "spread": [1.9, 1.5, 1.3]}}}, "fastest_reaction_by_r²SCAN+rVV10_at_250_C": {"equation": "OH* + aniline → NHPh* + H₂O", "sort": "condensation of its N–H with the face's O–H group", "lengths_at_its_top_Å": {"N–H, parting": 1.54, "Si–O, parting": 1.79, "H–O, forming": 1.06, "Si–N, forming": 1.95}, "barrier_eV": {"r²SCAN+rVV10": 1.72, "rev-vdW-DF2": 1.65, "optB88-vdW": 1.7, "HSE06-D3(BJ)": 1.73, "ωB97M-V": 1.8, "spread": "0.15 eV (9%)"}, "top_eV": {"r²SCAN+rVV10": 0.87, "rev-vdW-DF2": 0.88, "optB88-vdW": 0.76, "HSE06-D3(BJ)": 0.81, "ωB97M-V": 0.95, "spread": "0.19 eV (22%)"}, "reaction_energy_with_the_by_product_in_the_gas_eV": {"r²SCAN+rVV10": 0.7, "rev-vdW-DF2": 0.67, "optB88-vdW": 0.55, "HSE06-D3(BJ)": 0.51, "ωB97M-V": 0.59, "spread": "0.19 eV (27%)"}, "the_same_with_the_product_settled_to_a_lower_form_which_the_rates_do_not_use_eV": {"r²SCAN+rVV10": 0.17, "rev-vdW-DF2": 0.16, "optB88-vdW": 0.07, "HSE06-D3(BJ)": 0.05, "ωB97M-V": 0.12, "spread": "0.12 eV (71%)"}, "desorption_barrier_of_the_by_product_eV": {"r²SCAN+rVV10": 0.62, "rev-vdW-DF2": 0.59, "optB88-vdW": 0.62, "HSE06-D3(BJ)": 0.6, "ωB97M-V": 0.55, "spread": "0.07 eV (11%)"}, "vibrations": "calculated", "log10_prefactor_per_second_at_250_C": 11.7}, "log10_rate_of_the_fastest_reaction_per_site_per_second": {"r²SCAN+rVV10": [-10.9, -8.9, -7.5], "rev-vdW-DF2": [-10.9, -8.9, -7.6], "optB88-vdW": [-9.6, -7.9, -6.7], "HSE06-D3(BJ)": [-10.2, -8.3, -7.1], "ωB97M-V": [-11.7, -9.6, -8.1], "spread": [2.1, 1.7, 1.4]}, "other_reactions": [{"equation": "aniline → NHPh* + H*, by N–H scission, opening one of the face's Si–O bonds", "r²SCAN+rVV10": {"top_eV": 1.26, "reaction_energy_eV": 0.7}, "notes_on_the_results": {"doubts": ["At 250 °C its product mostly falls back."]}}]}}, "inhibitor_layers": {"Ru(0001)": {"form": "a layer of C₆H₆N from aniline, held by N–Ru and C–Ru bonds (aniline → C₆H₆N* + ½ H₂)", "molecules_in_the_cell": 3, "molecules_per_nm2": 1.9, "height_Å": 2.6, "bonds_to_the_face": {"N–Ru": {"for_each_molecule": 1.0, "mean_Å": 2.14}, "C–Ru": {"for_each_molecule": 4.7, "mean_Å": 2.28}}, "share_of_the_face_hidden_from_above": 0.74, "widest_opening_from_above_Å": 3.6, "widest_opening_with_one_missing_Å": 6.8, "energy_of_adding_the_first_eV": {"r²SCAN+rVV10": -2.85, "rev-vdW-DF2": -2.47, "optB88-vdW": -2.26, "spread": "0.59 eV (21%)"}, "loss_by_H₂": {"equation": "C₆H₆N* + H₂ → aniline + H*", "doubts": ["Some of these results are doubtful; see the notes after them."], "top_eV": {"rev-vdW-DF2": -0.07, "optB88-vdW": 0.04}, "note": "In r²SCAN+rVV10 its top is crossed far faster than this, and the rate is set by the escape of what leaves.", "reaction_energy_with_the_by_product_adsorbed_eV": {"rev-vdW-DF2": -0.86, "optB88-vdW": -0.77}, "reaction_energy_with_the_by_product_in_the_gas_eV": {"r²SCAN+rVV10": 1.84, "rev-vdW-DF2": 1.58, "optB88-vdW": 1.45, "spread": "0.39 eV (21%)"}, "vibrations": "calculated", "log10_rate_per_molecule_per_second": {"r²SCAN+rVV10": [-14.5, -9.3, -6.3], "rev-vdW-DF2": [-10.7, -6.8, -4.2], "optB88-vdW": [-9.2, -5.6, -3.2], "spread": [5.3, 3.7, 3.1]}, "notes_on_the_results": {"doubts": ["The layer is crowded, in that its weakest molecule gains 0.5 eV less than a lone one in r²SCAN+rVV10. Any one molecule's loss can relieve that, so a fast loss may only thin the layer."]}}}, "hydroxylated cristobalite": {"no_layer": "No layer was built, since by r²SCAN+rVV10 the whole molecule leaves within a second even at 100 °C, and no reaction that was found would leave a lasting product within an hour at 1 kPa and up to 400 °C."}}, "precursor_on_a_full_layer": {"Ru(0001)": {"cell": "1.57 nm², with 139 atoms in the slab and its layer, 2×2 k-points and a cutoff of 540 eV", "not_searched": ["No further reaction was searched, since in the learned potential the precursor reacts freely with the face itself."], "whole_molecule": {"held_by": "bonding of its C to the face's Ru, bonding of its Ru to the face's Ru, bonding of its O to the face's Ru and hydrogen bonding of its O to an inhibitor's H", "shortest_distances_Å": {"its C to the face's Ru": 1.94}, "height_of_its_Ru_above_the_undisturbed_layer's_highest_heavy_atom_Å": 0.1, "bader_charge_of_the_bound_molecule_e": -1.5, "binding_energy_eV": {"r²SCAN+rVV10": -3.82, "rev-vdW-DF2": -3.33, "optB88-vdW": -3.19, "spread": "0.63 eV (16%)"}, "vibrations": "estimated", "desorption": {"log10_prefactor_per_second_at_250_C": 20.4, "log10_rate_constant_per_second": {"r²SCAN+rVV10": [-24.7, -16.1, -10.2], "rev-vdW-DF2": [-18.9, -11.3, -6.3], "optB88-vdW": [-17.1, -9.9, -5.1], "spread": [7.6, 6.2, 5.1]}}}, "fastest_reaction_by_r²SCAN+rVV10_at_250_C": {"equation": "Ru(tmm)(CO)₃ → Ru(tmm)(CO)₂* + CO*", "doubts": ["Some of these results are doubtful; see the notes after them."], "sort": "scission of its Ru–CO bond", "lengths_at_its_top_Å": {"Ru–C, parting": 2.75}, "barrier_eV": {"r²SCAN+rVV10": 0.11, "rev-vdW-DF2": 0.12, "optB88-vdW": 0.13, "spread": "0.02 eV (18%)"}, "top_eV": {"r²SCAN+rVV10": -3.72, "rev-vdW-DF2": -3.21, "optB88-vdW": -3.06, "spread": "0.66 eV (18%)"}, "reaction_energy_eV": {"r²SCAN+rVV10": -4.05, "rev-vdW-DF2": -3.57, "optB88-vdW": -3.37, "spread": "0.68 eV (17%)"}, "vibrations": "estimated", "log10_prefactor_per_second_at_250_C": 12.9, "notes_on_the_results": {"doubts": ["By r²SCAN+rVV10 at 250 °C its product mostly falls back, so its rate rests on the assumed further step, and would be higher if that is quicker."]}}, "log10_rate_of_the_fastest_reaction_per_site_per_second": {"r²SCAN+rVV10": [2.9, 2.4, 2.0], "rev-vdW-DF2": [2.9, 2.4, 2.1], "optB88-vdW": [2.3, 1.9, 1.6], "spread": [0.6, 0.5, 0.5]}}}, "precursor_on_a_layer_with_one_molecule_missing": {"Ru(0001)": {"cell": "1.57 nm², with 126 atoms in the slab and its layer, 2×2 k-points and a cutoff of 540 eV", "not_searched": ["No further reaction was searched, since in the learned potential the precursor reacts freely with the face itself."], "whole_molecule": {"held_by": "bonding of its C to the face's Ru, bonding of its Ru to the face's Ru and bonding of its O to the face's Ru", "shortest_distances_Å": {"its C to the face's Ru": 1.94}, "height_of_its_Ru_above_the_undisturbed_layer's_highest_heavy_atom_Å": 0.1, "bader_charge_of_the_bound_molecule_e": -1.24, "binding_energy_eV": {"r²SCAN+rVV10": -4.12, "rev-vdW-DF2": -3.48, "optB88-vdW": -3.31, "spread": "0.81 eV (20%)"}, "vibrations": "estimated", "desorption": {"log10_prefactor_per_second_at_250_C": 18.9, "log10_rate_constant_per_second": {"r²SCAN+rVV10": [-30.0, -20.6, -14.3], "rev-vdW-DF2": [-22.3, -14.4, -9.1], "optB88-vdW": [-20.3, -12.8, -7.7], "spread": [9.7, 7.8, 6.6]}}}, "fastest_reaction_by_r²SCAN+rVV10_at_250_C": {"equation": "Ru(tmm)(CO)₃ → Ru(tmm)(CO)₂* + CO*", "doubts": ["Some of these results are doubtful; see the notes after them."], "sort": "scission of its Ru–CO bond", "lengths_at_its_top_Å": {"Ru–C, parting": 2.36}, "barrier_eV": {"r²SCAN+rVV10": 0.18, "rev-vdW-DF2": 0.15, "optB88-vdW": 0.12, "spread": "0.06 eV (33%)"}, "top_eV": {"r²SCAN+rVV10": -3.94, "rev-vdW-DF2": -3.33, "optB88-vdW": -3.19, "spread": "0.75 eV (19%)"}, "reaction_energy_eV": {"r²SCAN+rVV10": -4.14, "rev-vdW-DF2": -3.57, "optB88-vdW": -3.38, "spread": "0.76 eV (18%)"}, "vibrations": "estimated", "log10_prefactor_per_second_at_250_C": 12.9, "notes_on_the_results": {"doubts": ["By r²SCAN+rVV10 at 250 °C its product mostly falls back, so its rate rests on the assumed further step, and would be higher if that is quicker, as when its parts move apart on the metal or one of them desorbs."]}}, "log10_rate_of_the_fastest_reaction_per_site_per_second": {"r²SCAN+rVV10": [0.5, 0.4, 0.4], "rev-vdW-DF2": [1.3, 1.1, 1.0], "optB88-vdW": [1.1, 0.9, 0.8], "spread": [0.8, 0.7, 0.6]}}}, "comparison": {"about": "These are calculated steps on ideal slabs, and no forecast of whether or where a film grows, even where the methods agree. A rule that we built on such steps called 22 of 50 published cases of selective deposition rightly (44%), where always saying “no selectivity” gets 25. What follows comes from the same states as the rates above. The precursor's uptake is how often an empty site gains it for at least a second. Where the bound molecule stays that long, every collision is assumed to count, less any that a calculated saddle before that state turns back. Otherwise it's the collisions times the chance of its likeliest reaction that leaves its central atom there. It has a range where a product can fall back or carry that atom off, or where the whole molecule, if it ignored its neighbours, would fill most sites but leaves within a second, as the further step that uses that state up takes a second or no time. Where r²SCAN+rVV10 has a by-product leave within that second, its calculated exit is the further step, and gives no range. By our own criterion the inhibitor stays where a lone molecule takes the layer's form within 100 s at 100 Pa, and then can't return to the gas within a second. A form that loses an H to a metal, or an acidic one to a bare metallic nitride's N or a metal's adsorbed O (whose hop to the metal is assumed), stays instead unless it's over 0.2 eV uphill in free energy, with that H adsorbed or gone as H₂ at 0.1 Pa, and always where we lack the H's energy. The layer is then taken to be complete, unless heat removes one of its molecules, or takes one over the top of a scission on a metal (other than a β hydrogen's), within a second, which may only thin it, and the precursor then has no rate. Nor has it where a form that wouldn't last crosses such a top, or loses one of two fragments other than H, sooner than it returns to the gas. Otherwise, where no form stays the surface is taken to be clean, though a few molecules may still break there, and where only another form does, whose layer wasn't calculated, the precursor has no rate. A layer is full by our own cut-off on what a further molecule gains, and a missing molecule's site is as it was before the inhibitor came. Further bonds, cross-links and reactions of a molecule's leftover ligands are left out, and only a few sorts of loss were searched. A form that has given off a by-product is assumed not to return, though on a hydroxylated oxide it might, by taking a neighbouring OH's proton.", "the_inhibitor's_fate": {"Ru(0001)": {"note": "These leave out its decomposition, which has no calculated rate.", "r²SCAN+rVV10": ["stays unless it decomposes", "stays unless it decomposes", "stays unless it decomposes"], "rev-vdW-DF2": ["stays unless it decomposes", "stays unless it decomposes", "stays unless it decomposes"], "optB88-vdW": ["stays unless it decomposes", "stays unless it decomposes", "stays unless it decomposes"]}, "hydroxylated cristobalite": {"r²SCAN+rVV10": ["reacts too slowly to stay", "reacts too slowly to stay", "reacts too slowly to stay"], "rev-vdW-DF2": ["reacts too slowly to stay", "reacts too slowly to stay", "reacts too slowly to stay"], "optB88-vdW": ["reacts too slowly to stay", "reacts too slowly to stay", "reacts too slowly to stay"], "HSE06-D3(BJ)": ["reacts too slowly to stay", "reacts too slowly to stay", "reacts too slowly to stay"], "ωB97M-V": ["reacts too slowly to stay", "reacts too slowly to stay", "reacts too slowly to stay"]}}, "log10_of_the_precursor's_uptake_on_Ru(0001)_over_that_on_hydroxylated cristobalite": {"without the inhibitor": {"r²SCAN+rVV10": [11.8, 10.6, "9.7 to 11.0"], "rev-vdW-DF2": [13.0, 11.7, "10.4 to 12.4"], "optB88-vdW": [10.1, 9.3, "8.5 to 10.0"], "spread": [2.9, 2.4, 2.4]}}, "at_250_C": {"the inhibitor": "By r²SCAN+rVV10, on Ru(0001) the inhibitor stays unless it decomposes, and on hydroxylated cristobalite it reacts too slowly to stay. On Ru(0001) one more molecule would still lower the free energy, by about 0.2 eV, so a real layer may be denser, and may block better. On Ru(0001) no rate is given for the layer's loss by heat. The film's own surface is like Ru(0001), so in this model further doses of the inhibitor would fare on the film as they do there.", "without the inhibitor": "By r²SCAN+rVV10, on Ru(0001) the precursor binds by 4.2 eV and stays, and is assumed to be taken up at every collision, which is an upper limit, as any barrier on its way in is left out. On Ru(0001) its bound state already has a bond far longer than in the gas, and so is partly reacted. On hydroxylated cristobalite the precursor is taken up by reacting (O–H* + Ru(tmm)(CO)₃ → O–Ru(CO)₃(tmm·H)*), at about 10^-6 s⁻¹. On hydroxylated cristobalite that reaction may have an easier way than the one that is given, so the rate may be too low. Its calculated uptake is at least tenfold faster on Ru(0001) by all 3 methods."}}, "run_times": {"about": "Measured hours of all the calculations that this pair draws on, most of which other records share. A card is a GPU.", "programs": ["dft", "dft", "PET-MAD-S 1.6.0", "dft-python", "simple-dftd3 1.7"], "r²SCAN+rVV10": {"core_hours": 1190.17}, "rev-vdW-DF2": {"core_hours": 144.64}, "optB88-vdW": {"core_hours": 153.68}, "HSE06-D3(BJ)": {"core_hours": 56.07}, "ωB97M-V": {"core_hours": 202.73, "card_hours": 0.01}, "searches, and other runs": {"core_hours": 439.82, "card_hours": 0.23}}}